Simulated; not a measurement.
{"formula": "Zr5Fe2Au", "space_group": "I4/mcm", "property": "Mössbauer parameters", "of": {"nucleus": "197Au"}, "method": {"name": "r²SCAN", "program": "dft", "known_error": "Those of linear gold(I) were 11 to 38% too small, and those of square-planar gold(III) up to 1.9 mm/s off, most of all where the measured one is near zero. These runs use the DFT code's usual PAW data, as the ground state did."}, "notes": ["The hyperfine field rests on the calculated magnetic order, leaves out its orbital and dipolar parts, which can be as large, and isn't given as a value. It has hardly been tested at this nucleus, and may be several times off.", "Spin–orbit coupling is left out, which can move the gradients at and beside Au. In our tests it moved some heavy elements' by next to nothing, and Bi's in Bi₂Se₃ by over half.", "The gradients are those of the magnetic state, whose order, uneven filling of the orbitals or slight distortion can give a site a gradient or an asymmetry that the structure's symmetry forbids.", "The line was fitted to shifts from −1.47 to +2.45 mm/s, so one outside that range may be further off.", "The remaining notes are on the crystal's structure and ground state.", "r²SCAN puts the magnetic metals Cr, Fe and Co too low in energy beside many of their compounds, so one that has been made can seem unstable, most of all where that element is among its competing phases.", "r²SCAN can give a metal moments that are too large, or that the real one lacks, and can choose the wrong order."], "caution": "The crystal's structure or ground state is in some doubt; see the notes after the results.", "values": {"sites": {"Au": {"isomer_shift_mm_per_s": null, "quadrupole_splitting_mm_per_s": 1.02, "Vzz_1e21_V_per_m2": 9.58, "asymmetry": 0.11, "Vzz_axis": "along c (towards a neighbouring Zr)", "contact_hyperfine_field_T": null}}}, "structure": {"cell": {"a": 7.321, "c": 11.538}, "sites": [["Zr", "4c", 0, 0, 0], ["Zr", "16l", 0.1555, 0.6555, 0.1422], ["Fe", "8h", 0.3669, 0.8669, 0], ["Au", "4a", 0, 0, 0.25]], "relaxed_in": "r²SCAN", "starting_structure": "a calculated one from the Alexandria database"}, "ground_state": {"method": "r²SCAN", "program": "dft", "energy_above_hull_meV_per_atom": 104, "magnetic_order": "antiferromagnetic", "kind_of_order_is_decided_in_this_method": false}, "notes_on_the_results": {"notes": ["The parameters are for atoms at rest. Velocities are for the γ ray of 77.3 keV. The splitting has the sign of eQVzz, for the ground level's tabulated quadrupole moment Q of +547 mb (Stone, IAEA, INDC(NDS)-0833, 2021).", "At Au the isomer shift comes out as +5.94 mm/s.", "At Au the calculation gives a contact hyperfine field of zero.", "By Löwdin's projections in the DFT code, Au's d orbitals hold 9.50 electrons, and dxy + dx²−y² − (dxz + dyz)/2 − dz² is +0.04, with z along the axis of Vzz. These counts move charge from anions to cations, so they compare only between sites with like neighbours, and to about 0.03 electron. A positive imbalance makes Vzz more positive, but uneven p orbitals, which aren't counted, often outweigh it.", "The isomer shift is against a source in Pt, from the density at the nucleus by a straight line that is fitted to the measured shifts of 12 sites. It misses those by nearly a fifth of their range, so the shift isn't given as a value.", "The remaining notes are on the crystal's structure and ground state.", "In its magnetic order, a distortion strains the crystal by up to 0.4% and shifts atoms by up to 0.02 Å, which is averaged out in the structure that is given."]}, "run_times": {"this_property": ["r²SCAN single point with electric field gradients (32 atoms, 192 k-points, spin-polarised): 6.2 min on 16 vCPUs (Intel Xeon).", "r²SCAN single point with electric field gradients on a coarser k-mesh as a check (32 atoms, 96 k-points, spin-polarised): 96 s on 16 vCPUs (Intel Xeon).", "r²SCAN single point (32 atoms, 216 k-points, spin-polarised): 6.2 min on 16 vCPUs (Intel Xeon).", "Together these used 3.7 vCPU-hours."]}}